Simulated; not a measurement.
{"formula": "La2NiSiN", "space_group": "P2_1/m", "property": "orbital make-up of the electronic states", "method": {"name": "r²SCAN, with Löwdin's projections of the states", "program": "our DFT code", "known_error": "In our tests on 61 crystals, our DFT code and VASP agreed within 0.05 eV on a centre and 1 point on a share nine times in ten, but another choice of orbitals often changes a share by 10 to 60% of itself, and typically moves a centre by 0.1 eV, or by 0.3 for an early metal's d and 0.7 for a metal's p."}, "notes": ["Our DFT code projects the states on free atoms' orbitals, made orthogonal by Löwdin's method, and our own script averages over energy, so counts and shares are approximate.", "A shell's centre is the mean energy of the middle 80% of its filled states, over all its element's atoms, and its marks are the means around their 10% and 90% points. Its count includes its share of the bonds, so a formally empty shell has one too.", "What a shell has below the lowest energy that is counted, as in the 2s bands of N, O and F, is left out, so its count can be short.", "Energies are from the Fermi level, and states are counted down to −12 eV. A shell may have gaps between its marks, so its centre is a mean and needn't be a level. Weight in a distant band can pull a mark far out, and the centre too.", "Densities of states are of both spins, and are converged to about 5%, except beside narrow peaks and in dips. Those at the Fermi level are averaged over about 0.1 eV, so beside a steep edge they take in its tail.", "The rest of the states lies in shells that aren't named, such as most elements' outer s, or in no orbital, as between the atoms. Most metals' empty p shells aren't projected on, so their neighbours' counts and shares take in part of that weight.", "The d shell of La is wide enough to take in part of the neighbours' states, so its weight in the filled states and at the Fermi level can be too high.", "The f shell of La is empty in the free atom, so its count is mixed in from other states, and its weight in the filled states and at the Fermi level depends much on the projection."], "structure": {"cell": {"a": 6.547, "b": 3.891, "c": 8.52, "beta": 108.33}, "sites": [["La", "2e", 0.2095, 0.25, 0.3867], ["La", "2e", 0.2201, 0.25, 0.9635], ["Ni", "2e", 0.5313, 0.25, 0.7549], ["Si", "2e", 0.6721, 0.25, 0.3031], ["N", "2e", 0.8354, 0.25, 0.8351]], "relaxed_in": "r²SCAN", "starting_structure": "a calculated one from the Alexandria database"}, "values": {"filled_shells": {"La 5d": {"electrons_per_atom": 1.8, "centre_eV": -2.21, "lower_mark_eV": -5.3, "upper_mark_eV": -0.3}, "La 4f": {"electrons_per_atom": 0.2, "centre_eV": -1.77, "lower_mark_eV": -4.0, "upper_mark_eV": -0.2}, "Ni 3d": {"electrons_per_atom": 8.7, "centre_eV": -1.97, "lower_mark_eV": -3.5, "upper_mark_eV": -0.6}, "Si 3p": {"electrons_per_atom": 3.1, "centre_eV": -1.79, "lower_mark_eV": -3.5, "upper_mark_eV": -0.3}, "N 2p": {"electrons_per_atom": 4.0, "centre_eV": -3.19, "lower_mark_eV": -4.2, "upper_mark_eV": -1.1}}, "states_at_the_fermi_level_per_eV_per_atom": 0.52, "mean_states_per_eV_per_atom_in_ranges_from_the_fermi_level": {"−1.5 to 0 eV": 0.84, "−0.3 to 0 eV": 0.92, "0 to 0.3 eV": 0.33, "0 to 1.5 eV": 0.47}, "shares_at_the_fermi_level_percent": {"Ni 3d": 29, "Si 3p": 26, "La 5d": 24, "N 2p": 8, "La 4f": 5, "the rest": 8}, "states_at_the_fermi_level_per_eV_per_atom_of_its_element": {"La 5d": 0.32, "La 4f": 0.062, "Ni 3d": 0.75, "Si 3p": 0.66, "N 2p": 0.2}}, "ground_state": {"method": "r²SCAN", "program": "our DFT code", "energy_above_hull_meV_per_atom": 92, "magnetic_order": "none"}, "notes_on_the_results": {"notes": ["Within 1.5 eV of the Fermi level the density of states, per eV and atom and averaged over about 0.1 eV, is highest (1.09) at −1.45 eV. It stays above half of that from −2.93 to −0.03 eV, which reaches beyond those 1.5 eV. Within 1.5 eV of the Fermi level it is lowest (0.31) at +0.20 eV."]}, "run_times": {"this_property": ["Our DFT code, r²SCAN single point with density of states (10 atoms, 270 k-points, 1,496-point k-mesh for the density of states): 72 s on 16 vCPUs (Intel Xeon)."]}}